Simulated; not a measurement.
{"formula": "PdTe2", "space_group": "P-3m1", "property": "relaxed structure and ground state", "method": {"name": "AM05", "program": "VASP 6.6.1", "in_general": "The crystal is relaxed with density functional theory in VASP, a plane-wave PAW code, using AM05, a GGA functional, with spin. DFT starts from a learned potential's guess (PET-MAD or PET-OMat) where that lies near the starting structure, and from the starting structure too where the guess goes far. A few collinear magnetic orders are tried wherever a moment survives, and the relaxation keeps the starting symmetry unless such an order lowers it. All this is at 0 K, for perfectly ordered crystals, without zero-point energy, spin–orbit coupling, a Hubbard U or long-range dispersion forces. VASP gives the energies, forces and stresses, and our own optimiser moves the atoms and the cell, with the stress corrected for the finite cutoff."}, "values": {"volume_Å3_per_atom": 23.9, "density_g_per_cm3": 8.38, "formation_energy_eV_per_atom": -0.361, "band_gap_eV": 0.0, "magnetic_order": "none"}, "structure": {"cell": {"a": 4.043, "c": 5.064}, "sites": [["Pd", "1a", 0, 0, 0], ["Te", "2d", "1/3", "2/3", 0.2656]], "relaxed_in": "AM05", "starting_structure": "a measured one from the Crystallography Open Database", "before_relaxation": {"space_group": "P-3m1", "cell": {"a": 4.024, "c": 5.113}, "sites": [["Pd", "1a", 0, 0, 0], ["Te", "2d", "1/3", "2/3", 0.2663]]}}, "measured": ["Measured at 113 K: a = 4.024 Å and c = 5.113 Å (Pell et al., Acta Crystallographica C, 1996; COD 2004955). The relaxed volume is the same. In the measured cell, the relaxed fractional coordinates put every atom within 0.01 Å of its measured place."], "notes_on_the_results": {"notes": ["Relaxed PdTe₂: space group P-3m1, 3 atoms in the primitive cell, 23.90 Å³ per atom, 8.38 g/cm³", "Neighbours: Pd has 6 Te at 2.69 Å [PdTe₆ octahedron, angles 83 to 97°]. Te has 3 Pd at 2.69 Å.", "The strongest bonds, judged by their lengths, form layers, and the shortest contact between those is Te–Te at 3.33 Å.", "Formation energy: −0.361 eV per atom, from fcc Pd (space group Fm-3m) and trigonal Te (space group P3_121).", "Magnetism: no moments. No lower state came from starting with parallel spins.", "Band gap (AM05): none, so it is a metal. The density of states at the Fermi level, averaged over about 0.1 eV, is 0.49 per eV per atom."]}, "run_times": {"this_calculation": ["VASP, AM05 single point, 3 runs (3 atoms, light settings): from 13 s (72 k-points, spin-polarised) to 32 s (448 k-points, spin-polarised) on 16 vCPUs (AMD EPYC), summing to 63 s.", "The learned potential PET-OMat, finite-difference Hessian to precondition DFT's relaxation, 2 runs (3 atoms): 9 to 10 s each on 4 vCPUs (AMD EPYC).", "VASP, AM05 relaxation, 2 runs (3 atoms): 67 s (288 k-points, 6 steps) and 2.4 min (1,764 k-points, 4 steps) on 16 vCPUs (AMD EPYC).", "VASP, AM05 single point with band energies (3 atoms, 800 k-points, bands at 195 k-points): 27 s on 16 vCPUs (AMD EPYC).", "Together these used 81 vCPU-minutes."]}}